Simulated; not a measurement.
{"material": "amorphous Ti₈₉Nb₁₁ oxide", "nominal_atomic_percent": {"Nb": 3.6, "O": 67.27, "Ti": 29.13}, "how_its_cells_were_made": "The learned potential PET-MAD-S 1.6 cooled 6 melts of about 100 atoms (starting temperature 2700 to 3100 K) at 60 to 68 K/ps, with its pressure corrected to DFT's, to 45% of their starting temperature, and then to 300 K in a few ps. VASP, in r²SCAN+rVV10 without spin, then relaxed each glass's atoms and volume at 0 K. Springs kept the hot anions from pairing. So fast a quench leaves more disorder than a real glass has, and the composition may really crystallise or unmix.", "cells": 6, "density": {"method": "The volume that VASP's r²SCAN+rVV10 gave after the learned potential's quench.", "known_error": "It was 4% from the measured density (root mean square) in 45 oxide glasses and dense films.", "g_per_cm3": 3.99}, "thermal_conductivity": {"method": "Calculated by the harmonic theory of Allen and Feldman, in r²SCAN+rVV10 without spin, by our plane-wave PAW DFT code. That relaxed each cell's atoms again at its volume, to 0.003 eV/Å, and found its force constants by perturbation theory, at 500 eV and Γ. They were interpolated to 4×4×4 wavevectors, with the long-ranged forces of the Born charges. A mode's diffusivity sums its couplings to the others by the heat flux, and we gave that sum's delta function a Gaussian's standard deviation of 1.2 to 1.3 meV, which is four spacings of the lower half of the modes. The modes have Bose–Einstein statistics, and the structure is frozen at every temperature. Anharmonicity, the long free paths of sound waves, any electrons' heat and a film's interfaces are left out.", "known_error": "It usually reads low, and it failed its check on films. For about 55 bulk oxide glasses at room temperature, it gave a median 0.8 of the measured value, and 0.65 to 1.1 for eight in ten. About a quarter of those were measured as diffusivities, which we multiplied by our own heat capacities. For 19 oxide and nitride films the median was 0.8 too, but that range was 0.5 to 1.6, and it predicted the changes between one laboratory's films no better than assuming none. In–Zn and In–Ga–Zn oxides read 0.45 to 0.75, and no oxide of Hf or Zr could be checked. Other temperatures are nearly unchecked, and the cold values can be much lower still, as Si₃N₄'s was at 100 K.", "numerical_tests": "In tests on three to fourteen oxide cells each, other k-points, a higher cutoff or HSE06 moved the value at 300 K by under 2%. Twice the atoms moved Al₂O₃'s by 2%, and SiO₂'s by −1 ± 8%. VASP's force constants, with our own sum, agreed within 3% in two cells.", "cautions": ["Some of these results are doubtful; see the notes after them."], "at_300_k_w_per_m_k": 1.14, "its_standard_error_over_the_cells": 0.02, "by_cell_at_300_k_w_per_m_k": {"1": 1.14, "2": 1.14, "3": 1.19, "4": 1.16, "5": 1.14, "6": 1.05}, "thermal_diffusivity_at_300_k_mm2_per_s": 0.44, "by_temperature_w_per_m_k": {"100 K": 0.519, "150 K": 0.755, "200 K": 0.926, "250 K": 1.05, "300 K": 1.14, "400 K": 1.25, "500 K": 1.32, "600 K": 1.35}, "notes_on_the_results": {"cautions": ["In cell 6, some interpolated modes away from Γ are imaginary, and are left out.", "In cell 6, halving or doubling the Gaussian changes the value at 100 K by 10%."]}}, "minimum_thermal_conductivity": {"method": "Cahill and Pohl's formula, for comparison, with the speeds of sound from Voigt's averages of VASP's r²SCAN+rVV10 elastic constants. For those a learned potential proposed how the ions follow a strain.", "known_error": "For about 75 oxides and nitrides, the value at 300 K was a median 1.0 times the measured one, and 0.7 to 1.6 for eight in ten. Such cells' Young's moduli average about a fifth under the measured ones, so the speeds are probably a tenth low.", "longitudinal_and_transverse_speeds_km_per_s": [6.03, 3.19], "at_300_k_w_per_m_k": 1.1, "at_high_temperature_w_per_m_k": 1.3}, "thermodynamics": {"method": "Our harmonic sums over the same r²SCAN+rVV10 modes of our DFT code, at constant volume.", "known_error": "They weren't checked against measurements. They leave out anharmonicity, expansion, the glass transition and the configurational entropy.", "heat_capacity_j_per_g_k": {"100 K": 0.237, "150 K": 0.381, "200 K": 0.496, "250 K": 0.583, "300 K": 0.648, "400 K": 0.731, "500 K": 0.78, "600 K": 0.81}, "vibrational_entropy_at_300_k_j_per_k_and_mole_of_atoms": 17.5, "zero_point_energy_mev_per_atom": 74.1}, "vibrations": {"method": "Our sums over the same harmonic r²SCAN+rVV10 modes and Allen–Feldman diffusivities of our DFT code, with the cells pooled. A participation ratio is 1 where all atoms share a mode's energy equally.", "known_error": "They weren't checked against measurements. In four cells of various glasses, VASP's wavenumbers agreed within about 5 cm⁻¹ (root mean square). So small a cell describes the lowest band poorly, and overstates a localised mode's participation ratio.", "columns": ["per cent of the modes", "their mean diffusivity in mm²/s", "per cent of the conductivity at 300 K", "their mean participation ratio at Γ", "per cent of the infrared intensity at Γ, by the Born charges of every cell"], "by_wavenumber_per_cm": {"0 to 50": [1.0, 1.346, 4.3, 0.23, 0.1], "50 to 100": [4.5, 0.72, 9.9, 0.35, 1.0], "100 to 150": [7.3, 0.57, 12.6, 0.41, 1.6], "150 to 200": [8.5, 0.502, 12.6, 0.45, 3.2], "200 to 250": [9.2, 0.465, 12.1, 0.47, 6.0], "250 to 300": [8.8, 0.44, 10.4, 0.47, 8.6], "300 to 350": [8.1, 0.403, 8.4, 0.48, 8.5], "350 to 400": [7.4, 0.372, 6.6, 0.45, 9.4], "400 to 450": [7.0, 0.327, 5.1, 0.41, 9.9], "450 to 500": [6.9, 0.326, 4.6, 0.41, 10.8], "500 to 550": [6.6, 0.307, 3.8, 0.41, 10.3], "550 to 600": [5.7, 0.292, 2.9, 0.37, 9.1], "600 to 650": [4.9, 0.26, 2.0, 0.33, 7.7], "650 to 700": [3.0, 0.225, 0.9, 0.26, 4.5], "700 to 750": [2.0, 0.291, 0.7, 0.29, 1.7], "750 to 800": [2.3, 0.393, 1.0, 0.28, 2.2], "800 to 850": [2.5, 0.354, 0.9, 0.24, 2.1], "850 to 900": [2.1, 0.365, 0.6, 0.21, 1.6], "900 to 950": [1.5, 0.311, 0.3, 0.13, 1.2], "950 to 1000": [0.5, 0.195, 0.1, 0.09, 0.3]}}, "dielectric_response": {"method": "Perturbation theory in r²SCAN+rVV10 by our DFT code, on a shifted 2×2×2 mesh, with the ions' part from the harmonic modes at Γ. One soft mode can dominate that part in a cell, so these are medians over every cell.", "known_error": "These weren't themselves checked against measurements. In 356 oxide cells both constants were a median 2% above those of a method in VASP, whose static constant erred by about 25% against measured oxides. That one was 1.6 to 1.8 times too high for five of nine films with much La or Zr, and only 0.4 to 0.6 of the four highest measured constants, those of Nb₂O₅, SrTa₂O₆, LaLuO₃ and a bismuth borate.", "electronic_dielectric_constant": 5.54, "static_dielectric_constant": 32.8, "mean_born_charges_e": {"Nb": 6.67, "O": -2.69, "Ti": 5.36}}, "run_times": ["r²SCAN+rVV10 relaxation, perturbation theory with a field and Allen–Feldman sums in our DFT code, 6 runs (97 to 101 atoms): 459 to 571 s each on 16 vCPUs (AMD EPYC)."]}